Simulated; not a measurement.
{"material": "amorphous SiO₂/largely crystalline HfO₂ with an oxide layer of 50% Mg and 50% Zr", "family": "dipole layers between amorphous silica and largely crystalline hafnia", "design": {"dopant": "Zr", "codopant": "Mg", "share": 50}, "added_cations_1e14_per_cm2": {"Mg": 3.63, "Zr": 3.63}, "method": "Learned potentials made this structure. NEP89 quenched the two films, and PET-MAD relaxed them, and then, with every mass set to 25 u, melted the middle of the stack at 5000 K, held it at 3200 K for 4.5 ps, cooled it to 1400 K in 9 ps and then to 100 K, and relaxed it. r²SCAN at 500 eV (PAW, Γ point, dipole correction) then relaxed it for up to 12 steps, towards 0.12 eV/Å. Atoms tagged 0 stayed where the potentials put them, and those tagged 2 moved as one body. The undoped stacks' and crystalline oxides' values were calculated beforehand in the DFT code, with the same PAW files. A threshold shift is the vacuum step of a blank, which is the same stack with a layer of HfO₂, less this stack's.", "check_against_measurements": "This method missed its check: for six elements, differences between mean shifts were 0.32 V off, where 0.25 was allowed and predicting no change gives 0.44. That supports a large change's direction, and not its size. The other quantities are unchecked. No measured shift was compared for Zr.", "limits": "There is no silicon channel, gate metal or fixed charge, and the layer was put at the interface by hand. The potentials have no explicit long-range electrostatics. PET-MAD's energies favour large dipoles more than r²SCAN's do, so it probably exaggerates differences between layers. The slab's free faces can set its gap. The melt's height is fixed by an assumed volume for each oxide, which the added thickness mostly repeats.", "note": "This is one small glass. Its step scatters from glass to glass by 0.6 to 1.2 V, depending on the layer, so only the mean of many is a prediction. A state's shares are as the DFT code divides it among the atoms, and another division would give other shares.", "zero_of_the_shifts": "The blank only adds HfO₂ to HfO₂, which should shift nothing, yet its vacuum step lies 0.26 ± 0.05 V from that of the stack with no layer, for an unknown cause. So the zero of these shifts is unsure by about that much, and those from the blank were mostly more negative than the measured ones. This layer's mean shift is negative from the blank and positive from the stack with no layer, so the calculation doesn't show which way it moves a threshold.", "threshold_shift_of_all_cells_V": {"mean": -0.186, "standard_error": 0.068, "cells": 127, "mean_from_the_stack_with_no_layer": 0.075}, "r2SCAN": {"vacuum_step_hafnia_less_silica_eV": -2.137, "slab_gap_eV": 3.219, "highest_filled_state_shares": {"O": 0.94, "Si": 0.03, "Hf": 0.0, "Zr": 0.0, "Mg": 0.03}, "lowest_empty_state_shares": {"O": 0.43, "Si": 0.0, "Hf": 0.36, "Zr": 0.2, "Mg": 0.0}, "threshold_shift_V": 0.518, "largest_force_left_eV_per_angstrom": 0.11, "dopants": {"Mg": {"effective_coordination_number": 3.81, "oxygen_bond_angstrom": 1.964, "share_of_its_oxygens_on_Si": 0.83, "share_of_its_oxygens_on_Hf": 0.25}, "Zr": {"effective_coordination_number": 5.41, "oxygen_bond_angstrom": 2.092, "share_of_its_oxygens_on_Si": 0.24, "share_of_its_oxygens_on_Hf": 0.81}}, "Si_O_Si_bridges": 41, "oxygens_on_one_Si": 14, "O_O_bonds": 0}, "structure_from_the_learned_potentials": {"cell_angstrom": [10.5, 10.5, 29.0], "elements": "O O O O O O Si Si O Si Si O Si Si O O O Si O O O O O Si O Si O O O O O O Si O O Si Si Si O Si O O O O Si O O O Si O O Si Si Si O Si O O O Si O Si O O O Si O O O Si O O O Hf O Hf O O Hf O O O O O Hf Hf O O O O O O Hf O Hf O O O O Hf O O O O O O Hf Hf Hf Hf O O Hf O O O Hf Hf O O O Hf O O O Hf Hf Hf O Hf O O O Hf Hf O O Hf O O O O O Hf Zr O O Zr O Mg Mg Zr O Mg O O O Zr O Mg O O O O", "tags": "01001011010111000000111110000110010111011001010100001110001000111111111121122112221212221211211211112221111212112222212221212222212112111211211111111111111111111111", "positions_angstrom": [[6.141, 8.973, 7.58], [7.938, 3.104, 10.982], [9.391, 1.949, 9.34], [10.166, 5.298, 6.534], [1.001, 7.787, 10.155], [6.963, 2.756, 8.692], [8.338, 3.159, 9.412], [2.068, 7.907, 14.194], [1.742, 6.793, 5.762], [0.735, 7.429, 11.696], [8.683, 5.002, 7.14], [8.839, 0.471, 11.446], [8.168, 4.529, 11.691], [4.12, 3.637, 14.968], [5.403, 3.307, 6.734], [3.148, 7.397, 7.938], [1.824, 9.548, 8.263], [3.17, 6.574, 6.534], [3.683, 3.306, 8.712], [4.172, 9.455, 9.329], [3.233, 2.061, 10.945], [9.694, 7.727, 12.046], [4.722, 9.298, 12.296], [3.233, 3.483, 10.234], [1.232, 5.944, 12.091], [0.199, 6.823, 6.284], [8.494, 9.266, 6.856], [4.538, 7.1, 5.805], [6.724, 8.22, 5.284], [3.05, 2.783, 14.249], [6.931, 5.378, 11.026], [7.877, 6.436, 6.918], [0.592, 8.653, 8.85], [1.712, 4.108, 10.33], [10.077, 9.801, 9.333], [9.024, 0.418, 9.828], [8.479, 8.097, 13.044], [6.102, 1.128, 14.733], [7.638, 0.006, 9.094], [5.572, 7.876, 12.274], [7.094, 0.554, 15.873], [3.407, 5.007, 6.785], [8.854, 4.558, 8.713], [9.656, 4.943, 11.166], [5.357, 8.448, 6.223], [5.399, 7.375, 13.8], [4.016, 9.436, 6.565], [2.803, 0.289, 12.622], [8.147, 7.855, 6.074], [7.968, 3.675, 6.454], [6.979, 1.038, 6.747], [7.304, 10.127, 7.567], [3.828, 10.003, 13.53], [5.432, 5.562, 10.317], [6.882, 1.127, 13.278], [4.506, 4.257, 7.701], [0.11, 7.644, 7.686], [5.345, 5.358, 8.614], [4.783, 0.278, 14.559], [3.329, 9.028, 8.013], [9.567, 7.525, 5.306], [6.842, 2.643, 7.082], [8.253, 4.304, 13.296], [9.278, 1.504, 14.023], [1.699, 8.281, 12.672], [8.41, 0.575, 13.007], [4.345, 4.497, 10.897], [2.89, 6.535, 14.628], [5.037, 7.002, 10.997], [0.7, 4.529, 11.526], [8.457, 7.09, 14.302], [0.826, 7.758, 15.199], [10.34, 3.541, 23.714], [5.052, 6.562, 15.544], [10.305, 7.814, 19.827], [10.338, 10.232, 22.188], [5.088, 9.113, 21.901], [6.867, 5.265, 20.065], [5.062, 6.516, 19.651], [5.088, 6.391, 21.702], [5.089, 3.862, 21.892], [6.836, 3.542, 23.711], [3.365, 2.43, 19.848], [8.588, 9.117, 21.895], [5.095, 1.204, 19.561], [6.838, 4.98, 22.182], [10.341, 6.348, 23.653], [10.336, 1.098, 23.665], [8.499, 10.45, 18.084], [1.587, 9.112, 21.896], [10.32, 5.294, 20.023], [3.333, 5.193, 20.045], [1.587, 7.639, 23.285], [1.695, 2.744, 17.964], [3.405, 3.862, 18.374], [8.589, 3.866, 21.899], [6.809, 10.494, 19.996], [1.401, 7.829, 17.883], [10.154, 2.884, 16.031], [6.876, 9.163, 17.897], [5.096, 1.14, 21.704], [8.588, 6.394, 21.699], [3.335, 8.788, 23.716], [5.129, 2.652, 18.037], [3.371, 7.724, 19.683], [6.879, 5.262, 16.01], [6.794, 3.912, 18.4], [1.588, 2.392, 23.29], [8.662, 6.579, 19.588], [5.088, 7.641, 23.288], [1.637, 5.214, 18.123], [10.333, 5.504, 16.28], [10.34, 4.978, 22.182], [3.339, 6.345, 23.657], [1.593, 6.389, 21.699], [10.336, 8.789, 23.712], [3.338, 10.226, 22.187], [10.373, 9.306, 18.249], [6.838, 6.348, 23.656], [6.839, 8.79, 23.714], [8.589, 1.146, 21.704], [1.582, 1.409, 19.549], [1.59, 3.859, 21.895], [5.064, 10.093, 18.0], [3.34, 3.539, 23.712], [3.339, 4.978, 22.182], [8.587, 7.644, 23.284], [5.09, 2.394, 23.286], [3.341, 1.097, 23.657], [8.52, 1.371, 19.599], [1.584, 1.139, 21.707], [8.815, 7.852, 17.772], [6.678, 7.746, 19.319], [6.838, 10.232, 22.189], [10.36, 3.816, 17.803], [10.309, 0.018, 19.978], [6.545, 7.829, 16.429], [8.589, 2.394, 23.291], [3.425, 10.423, 20.015], [10.26, 2.518, 19.504], [6.843, 1.099, 23.664], [3.51, 4.408, 16.303], [1.688, 10.384, 18.182], [1.471, 6.581, 19.644], [8.448, 6.522, 16.194], [8.36, 2.568, 17.781], [0.71, 3.358, 12.635], [9.084, 1.113, 16.165], [8.622, 9.597, 13.634], [2.28, 2.118, 12.689], [3.691, 0.084, 10.777], [1.752, 6.361, 16.359], [3.095, 9.072, 14.621], [6.713, 4.186, 14.404], [5.614, 2.666, 15.117], [3.786, 7.428, 16.956], [6.849, 2.558, 19.889], [3.256, 9.092, 18.223], [10.292, 10.17, 16.4], [9.952, 3.344, 14.106], [7.164, 8.106, 12.09], [8.542, 5.174, 18.1], [4.927, 4.86, 14.261], [5.155, 5.215, 18.174]]}, "structure_after_r2SCAN": {"cell_angstrom": [10.5, 10.5, 29.0], "elements": "O O O O O O Si Si O Si Si O Si Si O O O Si O O O O O Si O Si O O O O O O Si O O Si Si Si O Si O O O O Si O O O Si O O Si Si Si O Si O O O Si O Si O O O Si O O O Si O O O Hf O Hf O O Hf O O O O O Hf Hf O O O O O O Hf O Hf O O O O Hf O O O O O O Hf Hf Hf Hf O O Hf O O O Hf Hf O O O Hf O O O Hf Hf Hf O Hf O O O Hf Hf O O Hf O O O O O Hf Zr O O Zr O Mg Mg Zr O Mg O O O Zr O Mg O O O O", "tags": "01001011010111000000111110000110010111011001010100001110001000111111111121122112221212221211211211112221111212112222212221212222212112111211211111111111111111111111", "positions_angstrom": [[6.141, 8.973, 7.58], [7.968, 3.142, 10.974], [9.391, 1.949, 9.34], [10.166, 5.298, 6.534], [1.01, 7.766, 10.135], [6.963, 2.756, 8.692], [8.342, 3.159, 9.401], [2.098, 7.917, 14.142], [1.742, 6.793, 5.762], [0.743, 7.473, 11.686], [8.683, 5.002, 7.14], [8.852, 0.477, 11.419], [8.192, 4.587, 11.639], [4.048, 3.625, 14.818], [5.403, 3.307, 6.734], [3.148, 7.397, 7.938], [1.824, 9.548, 8.263], [3.17, 6.574, 6.534], [3.683, 3.306, 8.712], [4.172, 9.455, 9.329], [3.197, 2.083, 10.926], [9.729, 7.881, 12.027], [4.733, 9.329, 12.245], [3.233, 3.512, 10.231], [1.181, 5.983, 12.141], [0.199, 6.823, 6.284], [8.494, 9.266, 6.856], [4.538, 7.1, 5.805], [6.724, 8.22, 5.284], [2.984, 2.739, 14.137], [6.924, 5.403, 11.008], [7.877, 6.436, 6.918], [0.592, 8.653, 8.85], [1.735, 4.19, 10.326], [10.077, 9.801, 9.333], [9.027, 0.418, 9.808], [8.462, 8.174, 12.979], [6.069, 1.2, 14.605], [7.638, 0.006, 9.094], [5.584, 7.911, 12.187], [7.076, 0.665, 15.732], [3.407, 5.007, 6.785], [8.854, 4.558, 8.713], [9.662, 5.028, 11.103], [5.357, 8.448, 6.223], [5.427, 7.369, 13.697], [4.016, 9.436, 6.565], [2.757, 0.261, 12.57], [8.147, 7.855, 6.074], [7.968, 3.675, 6.454], [6.979, 1.038, 6.747], [7.304, 10.127, 7.567], [3.816, 10.01, 13.468], [5.428, 5.576, 10.296], [6.84, 1.234, 13.145], [4.506, 4.257, 7.701], [0.11, 7.644, 7.686], [5.345, 5.358, 8.614], [4.77, 0.32, 14.462], [3.329, 9.028, 8.013], [9.567, 7.525, 5.306], [6.842, 2.643, 7.082], [8.272, 4.367, 13.244], [9.249, 1.55, 13.941], [1.756, 8.305, 12.622], [8.361, 0.632, 12.944], [4.363, 4.501, 10.894], [2.897, 6.529, 14.543], [5.03, 7.028, 10.933], [0.69, 4.585, 11.502], [8.453, 7.133, 14.202], [0.845, 7.746, 15.128], [10.297, 3.336, 23.56], [5.016, 6.527, 15.411], [10.256, 7.638, 19.705], [10.295, 10.026, 22.034], [5.046, 8.908, 21.747], [6.816, 5.064, 19.929], [5.006, 6.343, 19.498], [5.045, 6.186, 21.548], [5.046, 3.657, 21.738], [6.794, 3.337, 23.557], [3.341, 2.256, 19.695], [8.545, 8.912, 21.741], [5.051, 1.041, 19.409], [6.796, 4.775, 22.028], [10.298, 6.142, 23.499], [10.293, 0.893, 23.511], [8.449, 10.348, 17.928], [1.545, 8.907, 21.742], [10.268, 5.098, 19.828], [3.316, 5.002, 19.895], [1.545, 7.434, 23.131], [1.654, 2.632, 17.863], [3.373, 3.715, 18.219], [8.546, 3.662, 21.745], [6.78, 10.286, 19.85], [1.36, 7.708, 17.771], [10.153, 2.827, 15.97], [6.859, 9.032, 17.853], [5.053, 0.936, 21.55], [8.546, 6.189, 21.545], [3.293, 8.582, 23.562], [5.086, 2.501, 17.894], [3.324, 7.554, 19.562], [6.8, 5.26, 15.772], [6.751, 3.746, 18.281], [1.546, 2.188, 23.136], [8.604, 6.435, 19.441], [5.045, 7.436, 23.134], [1.612, 5.104, 17.983], [10.292, 5.439, 16.132], [10.298, 4.773, 22.028], [3.296, 6.14, 23.503], [1.55, 6.184, 21.545], [10.294, 8.584, 23.558], [3.296, 10.021, 22.033], [10.344, 9.183, 18.074], [6.795, 6.143, 23.502], [6.796, 8.585, 23.56], [8.547, 0.941, 21.55], [1.554, 1.251, 19.409], [1.548, 3.654, 21.741], [5.034, 9.957, 17.886], [3.297, 3.334, 23.558], [3.297, 4.772, 22.028], [8.545, 7.439, 23.13], [5.047, 2.189, 23.132], [3.298, 0.892, 23.503], [8.491, 1.216, 19.462], [1.542, 0.934, 21.553], [8.774, 7.754, 17.66], [6.653, 7.553, 19.218], [6.796, 10.027, 22.035], [10.338, 3.737, 17.746], [10.269, -0.158, 19.827], [6.515, 7.774, 16.336], [8.546, 2.188, 23.137], [3.378, 10.246, 19.888], [10.23, 2.344, 19.379], [6.8, 0.894, 23.51], [3.441, 4.357, 16.171], [1.67, 10.258, 18.034], [1.419, 6.451, 19.504], [8.382, 6.458, 16.048], [8.344, 2.475, 17.689], [0.653, 3.386, 12.576], [9.066, 1.07, 16.046], [8.494, 9.664, 13.62], [2.165, 2.074, 12.611], [3.681, 0.117, 10.738], [1.705, 6.26, 16.219], [3.143, 9.06, 14.591], [6.61, 4.22, 14.152], [5.551, 2.72, 14.976], [3.777, 7.311, 16.893], [6.791, 2.357, 19.752], [3.223, 8.951, 18.103], [10.267, 10.108, 16.284], [9.921, 3.401, 14.073], [7.174, 8.15, 11.988], [8.436, 5.088, 17.919], [4.804, 4.862, 14.085], [5.137, 5.068, 18.009]]}, "run_times": ["melt and quench of 2 cells with the learned potential PET-MAD, 64 runs (164 atoms): 2,145 to 4,724 s each on 4 vCPUs (AMD EPYC, Intel Xeon).", "r²SCAN relaxation, 127 runs (164 atoms): 98 to 1,416 s each on 16 vCPUs (AMD EPYC, Intel Xeon).", "HSE06 single point, 4 runs (164 atoms): 370 to 740 s each on 16 vCPUs (AMD EPYC, Intel Xeon)."]}